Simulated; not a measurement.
{"formula": "RbAsO2", "space_group": "Pbcm", "property": "refractive index and optical absorption", "method": {"name": "r²SCAN by independent particles, moved to HSE06's gap, without excitons, local fields, phonons or spin–orbit coupling", "program": "dft", "known_error": "In our tests on 54 crystals with direct gaps over 1.2 eV, it missed the refractive index measured below the gap by 3% on average, while Abbe numbers were about a quarter too high, and absorption near the edge was often only half the measured."}, "notes": ["Coordinates of k are in the reciprocal axes of the conventional cell.", "The remaining notes are on the crystal's structure and ground state.", "The gap in r²SCAN is typically 20 to 30% too narrow, by our tests."], "values": {"refractive_index_at_long_wavelengths": 1.75, "electronic_permittivity": 3.05, "refractive_index_at_589_nm": 1.78, "refractive_index_at_589_nm_by_polarisation": {"along a": 1.7, "along b": 1.83, "along c": 1.81}, "birefringence_at_long_wavelengths": 0.113, "birefringence_at_589_nm": 0.127, "abbe_number": 32, "onset_of_direct_absorption_at_1_per_μm_eV": 5.34, "onset_above_band_gap_eV": 0.16, "onset_of_direct_absorption_at_10_per_μm_eV": 5.42, "direct_absorption_at_589_nm_per_μm": 0, "efficiency_of_an_ideal_solar_cell_0.5_μm_thick_by_direct_absorption_percent": 0.0}, "structure": {"cell": {"a": 7.433, "b": 7.807, "c": 5.486}, "sites": [["Rb", "4d", 0.139, 0.1011, 0.25], ["As", "4d", 0.3494, 0.6357, 0.25], ["O", "4c", 0.7688, 0.25, 0], ["O", "4d", 0.2236, 0.4558, 0.25]], "relaxed_in": "r²SCAN", "starting_structure": "a measured one from the Crystallography Open Database"}, "ground_state": {"method": "r²SCAN", "program": "dft", "energy_above_hull_meV_per_atom": 0, "magnetic_order": "none"}, "notes_on_the_results": {"notes": ["Every transition is moved up by 0.86 eV, which makes the least direct gap 5.18 eV, as in HSE06. That is also its band gap.", "The transition across r²SCAN's least direct gap, at the zone-boundary point k = (0.5, 0, 0.5), is forbidden or nearly so: its Kane energy 2|p|²/m is under 0.01 eV. The first transition at that point whose mean Kane energy is 1 eV or more lies 0.25 eV higher.", "Some polarisation reaches 1 per μm at 5.28 eV, and at 5.36 eV all of them do, a spread of 0.08 eV. By axis, it is first reached at 5.28 eV along a, 5.36 eV along b and 5.33 eV along c.", "Up to 12 eV, the mean ε₂, smoothed, has 7 peaks, of which the lowest in energy and the most prominent are 3.6 at 5.6 eV, 3.2 at 7.3 eV, 3.2 at 9.2 eV and 2.9 at 9.9 eV.", "The onsets share the error of HSE06's gap. In our tests on crystals other than halides to which it gave 4 to 6 eV, HSE06 missed 14 measured band gaps by 0.4 eV on average, nearly always too narrow, and 28 edges of absorption by as much, either way."]}, "run_times": {"this_property": ["HSE06 single point (16 atoms, 16 k-points): 7 s on 16 vCPUs (AMD EPYC).", "r²SCAN single point with independent-particle optics, 2 runs (16 atoms, 54 k-points): 21 s (1 k-point for the optics, 33 empty bands) and 7.2 min (62 empty bands) on 4 vCPUs (AMD EPYC).", "Together these used 32 vCPU-minutes."]}}